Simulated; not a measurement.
{"formula": "Ba2ScMg3Sn4", "space_group": "P-4m2", "property": "relaxed structure and formation energy", "method": {"name": "r²SCAN", "program": "dft", "known_error": "On alloys and other crystals with few anions or none in our tests, it missed measured formation enthalpies by 0.05 eV per atom and volumes by 1.5% on average. Its competing phases and elements may have used any of our builds. Put on one zero, their energies agreed within 0.13 meV per atom in nine of ten, but about one magnetic run in fifty ended in another state."}, "notes": ["A learned potential took the relaxation's first steps, and DFT finished it. No distortion of lower symmetry was looked for, except any that an order of spins or orbitals brings, so the crystal may be unstable against one.", "The values with spin–orbit coupling rest on a further run, with no atom moved. All the others leave it out.", "The hull is built from a list of measured and predicted phases of these elements, in the same method. Most of those were relaxed by a learned potential and then loosely by DFT, which in a few left the potential's cell as it was.", "In our tests the cohesive energies of 22 transition metals missed by 0.4 eV per atom on average, and a compound carries its elements' errors in proportion.", "The states at the Fermi level are averaged over about 0.1 eV.", "A label such as Mg1 counts that element's sites, in the structure's order.", "Our list of phases has no other structure of this formula, so none was compared.", "r²SCAN puts grey tin, the reference for Sn, about 0.1 eV per atom too far below white tin, the metal (against the real difference in Mehl et al., arXiv:2010.07168). So a metal's formation energy can be about 0.1 eV too high for each Sn atom, as our fit to measured intermetallics also finds, with a wide scatter. That changes its energy above the hull only where elemental Sn is a competing phase."], "structure": {"cell": {"a": 5.002, "c": 11.906}, "sites": [["Ba", "2g", 0, 0.5, 0.2657], ["Sc", "1a", 0, 0, 0], ["Mg", "1b", 0.5, 0.5, 0], ["Mg", "2g", 0, 0.5, 0.6264], ["Sn", "1c", 0.5, 0.5, 0.5], ["Sn", "1d", 0, 0, 0.5], ["Sn", "2g", 0, 0.5, 0.8675]], "relaxed_in": "r²SCAN", "before_relaxation": {"source": "a calculated one from the Alexandria database", "space_group": "P-4m2", "cell": {"a": 4.977, "c": 12.112}, "sites": [["Ba", "2g", 0, 0.5, 0.2626], ["Sc", "1a", 0, 0, 0], ["Mg", "1b", 0.5, 0.5, 0], ["Mg", "2g", 0, 0.5, 0.6295], ["Sn", "1c", 0.5, 0.5, 0.5], ["Sn", "1d", 0, 0, 0.5], ["Sn", "2g", 0, 0.5, 0.8664]]}}, "values": {"formation_energy_eV_per_atom": -0.604, "energy_above_hull_meV_per_atom": 35, "cohesive_energy_eV_per_atom": 3.23, "band_gap_eV": 0.0, "states_at_fermi_level_per_eV_per_atom": 0.29, "unenhanced_sommerfeld_coefficient_mJ_per_K2_per_mol_of_atoms": 0.68, "density_g_per_cm3": 4.83, "volume_Å3_per_atom": 29.79, "magnetic_order": "none", "formation_energy_with_spin_orbit_eV_per_atom": -0.605, "band_gap_with_spin_orbit_eV": 0.0, "states_at_fermi_level_with_spin_orbit_per_eV_per_atom": 0.29, "dimensions_of_bonding": 3, "is_polar": false, "nearest_neighbours_Å": {"Mg–Sn": 2.87, "Sc–Sn": 2.96, "Ba–Sn": 3.75}, "neighbours": {"Ba": "8 Sn (4 at 3.75 and 4 at 3.88 Å), 6 Mg (4 at 3.76 and 2 at 4.03 Å) and 2 Sc at 4.03 Å", "Sc": "4 Sn at 2.96 Å, 4 Mg at 3.54 Å and 4 Ba at 4.03 Å", "Mg1": "4 Sn at 2.96 Å, 4 Sc at 3.54 Å and 4 Ba at 4.03 Å", "Mg2": "5 Sn (1 at 2.87 and 4 at 2.92 Å) and 4 Ba at 3.76 Å", "Sn1 and Sn2": "4 Mg at 2.92 Å, 4 Sn at 3.54 Å and 4 Ba at 3.75 Å [distorted cuboctahedron]", "Sn3": "3 Mg (1 at 2.87 and 2 at 2.96 Å), 2 Sc at 2.96 Å and 4 Ba at 3.88 Å"}, "lowest_mixture_of_other_formulas": [{"formula": "BaMg2Sn2", "space_group": "P4/nmm", "share_of_atoms": 0.542, "formation_energy_eV_per_atom": -0.578, "structure_is_from": "the Materials Project"}, {"formula": "BaMgSn", "space_group": "P4/nmm", "share_of_atoms": 0.25, "formation_energy_eV_per_atom": -0.699}, {"formula": "Sc6Sn5", "space_group": "Ibam", "share_of_atoms": 0.183, "formation_energy_eV_per_atom": -0.729, "structure_is_from": "the Materials Project"}, {"formula": "BaSn2", "space_group": "P-3m1", "share_of_atoms": 0.025, "formation_energy_eV_per_atom": -0.696, "structure_is_from": "the Materials Project"}], "energy_above_that_mixture_meV_per_atom": 35}, "notes_on_the_results": {"notes": ["The formation energy is relative to bcc Ba, hcp Sc (ferromagnetic in r²SCAN, unlike the real metal; the moments lower that metal by about 40 meV per Sc atom), hcp Mg and grey Sn.", "No lower state came from starting with parallel or opposed spins. The first, coarse run had moments, which died in the relaxation."]}, "run_times": {"relaxation_and_ground_state": ["The learned potential PET-MAD, first guess at the structure, which DFT may not use (10 atoms): 11 s on 4 vCPUs (Intel Xeon).", "r²SCAN single point, 8 runs: from 7 s (10 atoms, 150 k-points, light settings) to 26 s (10 atoms, 100 k-points, spin-polarised, light settings) on 4 vCPUs (AMD EPYC), summing to 2.0 min.", "r²SCAN single point, 2 runs (20 atoms, spin-polarised, light settings): 11 s (64 k-points) and 14 s (75 k-points) on 16 vCPUs (AMD EPYC).", "r²SCAN relaxation, 2 runs (10 atoms, 128 k-points, spin-polarised, 4 steps): 18 to 22 s each on 16 vCPUs (AMD EPYC).", "r²SCAN single point with band energies (10 atoms, 144 k-points, bands at 102 k-points): 18 s on 16 vCPUs (AMD EPYC).", "r²SCAN single point with density of states (10 atoms, 64 k-points, 512-point k-mesh for the density of states): 22 s on 4 vCPUs (AMD EPYC).", "r²SCAN+SOC single point with density of states (10 atoms, 64 k-points, 512-point k-mesh for the density of states): 31 s on 16 vCPUs (AMD EPYC).", "Together these used 41 vCPU-minutes."]}}